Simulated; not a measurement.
{"formula": "Ba8Pd2In3", "space_group": "C2/m", "property": "relaxed structure and formation energy", "method": {"name": "r²SCAN", "program": "dft", "known_error": "On alloys and other crystals with few anions or none in our tests, it missed measured formation enthalpies by 0.05 eV per atom and volumes by 1.5% on average. Its competing phases and elements may have used any of our builds. Put on one zero, their energies agreed within 0.13 meV per atom in nine of ten, but about one magnetic run in fifty ended in another state."}, "notes": ["A learned potential took the relaxation's first steps, and DFT finished it. No distortion of lower symmetry was looked for, except any that an order of spins or orbitals brings, so the crystal may be unstable against one.", "The hull is built from a list of measured and predicted phases of these elements, in the same method. Most of those were relaxed by a learned potential and then loosely by DFT, which in a few left the potential's cell as it was.", "In our tests the cohesive energies of 22 transition metals missed by 0.4 eV per atom on average, and a compound carries its elements' errors in proportion.", "The states at the Fermi level are averaged over about 0.1 eV.", "A label such as Ba1 counts that element's sites, in the structure's order.", "The formation energy is relative to bcc Ba, fcc Pd (ferromagnetic in r²SCAN, unlike the real metal; the moments lower that metal by about 10 meV per Pd atom) and tetragonal In.", "Our list of phases has no other structure of this formula, so none was compared."], "caution": "Some of these results are doubtful; see the notes after them.", "values": {"formation_energy_eV_per_atom": -0.397, "energy_above_hull_meV_per_atom": 97, "cohesive_energy_eV_per_atom": 2.84, "band_gap_eV": 0.0, "states_at_fermi_level_per_eV_per_atom": 0.77, "unenhanced_sommerfeld_coefficient_mJ_per_K2_per_mol_of_atoms": 1.81, "density_g_per_cm3": 5.12, "volume_Å3_per_atom": 41.31, "magnetic_order": "ferromagnetic", "kind_of_order_is_decided_in_this_method": false, "net_moment_μB_per_formula_unit": 0.82, "dimensions_of_bonding": 3, "is_polar": false, "nearest_neighbours_Å": {"In–In": 3.07, "Ba–Pd": 3.14, "Ba–In": 3.47}, "neighbours": {"Ba1": "1 Pd at 3.14 Å, 4 In (1 at 3.52, 1 at 3.68 and 2 at 3.83 Å) and 4 Ba (1 at 3.58, 1 at 3.83 and 2 at 4.01 Å)", "Ba2": "2 Pd at 3.17 and 3.53 Å, 2 In at 3.66 Å and 5 Ba (1 at 3.83, 2 at 4.00 and 2 at 4.02 Å)", "Ba3": "2 Pd at 3.25 and 3.46 Å, 3 In (1 at 3.47, 1 at 3.83 and 1 at 3.95 Å) and 3 Ba (1 at 4.00, 1 at 4.01 and 1 at 4.02 Å)", "Pd": "7 Ba at 3.14 to 3.53 Å", "In1": "8 Ba (4 at 3.47, 2 at 3.52 and 2 at 3.68 Å) [cube]", "In2": "1 In at 3.07 Å and 8 Ba (2 at 3.66, 4 at 3.83 and 2 at 3.95 Å)"}, "lowest_mixture_of_other_formulas": [{"formula": "Ba5Pd2In", "space_group": "I4/mcm", "share_of_atoms": 0.615, "formation_energy_eV_per_atom": -0.494, "structure_is_from": "Alexandria"}, {"formula": "BaIn", "space_group": "Cmcm", "share_of_atoms": 0.208, "formation_energy_eV_per_atom": -0.579, "structure_is_from": "the Materials Project"}, {"formula": "Ba28In11", "space_group": "Imm2", "share_of_atoms": 0.176, "formation_energy_eV_per_atom": -0.395, "structure_is_by_analogy": true}], "energy_above_that_mixture_meV_per_atom": 97}, "structure": {"cell": {"a": 17.627, "b": 9.854, "c": 6.247, "beta": 98.2}, "sites": [["Ba", "4i", 0.1025, 0, 0.5556], ["Ba", "4i", 0.3093, 0, 0.433], ["Ba", "8j", 0.1261, 0.2722, 0.0387], ["Pd", "4i", 0.2397, 0, 0.9362], ["In", "2a", 0, 0, 0], ["In", "4h", 0, 0.3442, 0.5]], "relaxed_in": "r²SCAN", "before_relaxation": {"source": "a calculated one from the Alexandria database", "space_group": "C2/m", "cell": {"a": 17.753, "b": 9.896, "c": 6.326, "beta": 97.82}, "sites": [["Ba", "4i", 0.1031, 0, 0.5545], ["Ba", "4i", 0.3122, 0, 0.4358], ["Ba", "8j", 0.1273, 0.2704, 0.04], ["Pd", "4i", 0.2392, 0, 0.9396], ["In", "2a", 0, 0, 0], ["In", "4h", 0, 0.3378, 0.5]]}}, "notes_on_the_results": {"notes": ["The magnetic order is undecided, since no order with opposed spins was tried. DFT often gives a metal weak moments that the real one lacks, so this one's may not be real."]}, "run_times": {"relaxation_and_ground_state": ["The learned potential PET-MAD, first guess at the structure, which DFT may not use (13 atoms): 15 s on 4 vCPUs (Intel Xeon).", "r²SCAN single point, 2 runs (13 atoms): 21 s (72 k-points, light settings) and 68 s (24 k-points, spin-polarised) on 4 vCPUs.", "r²SCAN single point, 2 runs (13 atoms, 72 k-points, spin-polarised, light settings): 12 to 13 s each on 16 vCPUs (AMD EPYC).", "r²SCAN relaxation, 2 runs (13 atoms, spin-polarised): 90 s (175 k-points, 4 steps) and 2.0 min (80 k-points, 6 steps) on 16 vCPUs (AMD EPYC).", "r²SCAN single point with band energies (13 atoms, 175 k-points, bands at 129 k-points, spin-polarised): 85 s on 16 vCPUs (AMD EPYC).", "Together these used 92 vCPU-minutes."]}}